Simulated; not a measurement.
{"material": "amorphous Si₆₀La₁₈Al₁₂Ti₁₀ oxide", "family": "silicate glasses and oxynitrides", "design": {"base": "Si", "second": "Al", "second_percent": 12, "third": "La", "third_percent": 18, "fourth": "Ti", "fourth_percent": 10, "nitrogen": 0}, "nominal_atomic_percent": {"Al": 4.21, "La": 6.32, "O": 64.91, "Si": 21.05, "Ti": 3.51}, "method": "One cell of this glass, which learned potentials quenched from the melt and DFT then relaxed. One cell's values scatter about the glass's. Springs kept the hot anions from pairing. So fast a quench leaves more disorder than a real glass has, and the composition may really crystallise or unmix. VASP then calculated the cells in r²SCAN+rVV10 at one k-point, without spin. A cell counts as relaxed if no force is over 0.15 eV/Å. A learned potential proposes how the ions follow a strain or a field, and directions in which it slides are pinned. That can leave one cell's modulus a fifth too high. The moduli are Voigt's averages, an upper bound. Neighbours are counted within 1.32 times the cation's usual distance to its three nearest anions, and their means are over the cations. The mean bond length averages each kind of bond's median. The formation energy is from the elements' crystals and molecules, whose runs had their own cutoff and k-meshes, with no correction. The electrons' responses are plain r²SCAN's. The spectrum is of independent electrons on a finer mesh, with the empty bands raised by HSE06's shift. Tauc's line is fitted where α is 30,000 to 200,000 per cm, and no gap is given where it ends well below the cells' lowest transitions. The index is at 633 nm, from ε∞ in a finite field, with that spectrum's dispersion.", "check_against_measurements": {"summary": "Against measurements on dense films and bulk glasses of oxides and oxynitrides, this method's mean error, and its root-mean-square error in a change, were: density 1% low and 5% (45 cases); Young's modulus 18% low and 21% (29 cases); index 1% high and 3% (34 cases); dielectric constant κ 3% low and 37% (76 cases); Tauc gap 13% low and 23% (31 cases, and 1 with no value). Over amorphous materials of all sorts, they were 1% high and 2% for 50 bond lengths, and 1% high and 13% for 53 coordination numbers. No formation energy or thermal conductivity was compared.", "properties": {"density": {"bar": "met", "least_change_taken_as_resolved": "12%"}, "Young's modulus": {"bar": "missed, with an error in a change of 21% (23% among films), against a bar of 11% and 64% for predicting no change", "least_change_taken_as_resolved": "26%"}, "refractive index": {"bar": "missed, with an error in a change of 4.1% among films, against a bar of 3.5% and 19% for predicting no change", "least_change_taken_as_resolved": "7%"}, "dielectric constant κ": {"bar": "missed, with an error in a change of 37% (45% among films), against a bar of 15% and 90% for predicting no change", "least_change_taken_as_resolved": "57%"}, "Tauc gap": {"bar": "missed, with an error in a change of 23%, against a bar of 9% and 39% for predicting no change", "least_change_taken_as_resolved": "26%"}, "mean bond length": {"bar": "missed, with an error in a change of 2.7% among films, against a bar of 2% and 22% for predicting no change", "least_change_taken_as_resolved": "4%"}, "mean coordination number": {"bar": "missed, with an error in a change of 13% (15% among films), against a bar of 10% and 69% for predicting no change", "least_change_taken_as_resolved": "17%"}}}, "atoms_in_the_cell": {"Al": 4, "La": 6, "O": 65, "Si": 21, "Ti": 4}, "density_g_per_cm3": 3.305, "mean_coordination": 4.714, "mean_bond_length_angstrom": 1.938, "formation_energy_ev_per_atom": -3.154, "static_dielectric_constant": 7.89, "refractive_index": 1.679, "tauc_gap_ev": 4.425, "electronic_dielectric_constant": 2.762, "hse06_gap_between_levels_at_gamma_ev": 4.156, "failures": ["It gave no elastic constants. They came out unstable, which this method's noise can cause."], "structure_from_the_learned_potential": {"cubic_cell_side_angstrom": 11.172, "positions_angstrom": {"Al": [[10.588, 7.058, 5.433], [10.581, 8.908, 3.253], [0.547, 10.801, 0.957], [1.328, 0.411, 9.13]], "La": [[8.31, 5.816, 10.236], [8.872, 9.917, 10.564], [10.214, 2.378, 0.218], [3.368, 9.877, 6.789], [2.809, 3.412, 10.16], [5.32, 10.025, 3.356]], "O": [[6.101, 6.268, 1.07], [5.058, 6.558, 6.729], [7.298, 7.875, 2.727], [9.875, 0.143, 1.358], [2.827, 9.474, 4.286], [9.902, 6.091, 1.331], [3.579, 2.165, 0.797], [4.821, 4.493, 2.465], [8.208, 5.357, 3.223], [7.085, 6.771, 5.089], [9.855, 7.504, 6.927], [9.927, 4.065, 9.652], [7.222, 7.843, 7.453], [3.109, 0.309, 2.757], [2.56, 5.664, 6.641], [8.975, 9.61, 8.402], [5.224, 4.131, 11.002], [9.977, 2.859, 7.282], [4.394, 3.962, 8.597], [2.217, 9.902, 9.039], [3.258, 7.979, 10.57], [5.217, 8.747, 1.611], [3.052, 1.189, 9.387], [1.569, 5.788, 3.183], [7.702, 1.487, 7.795], [1.345, 0.474, 7.335], [7.963, 2.684, 5.462], [5.782, 1.313, 9.744], [6.293, 5.869, 9.313], [8.447, 9.322, 5.834], [7.211, 0.234, 4.756], [9.97, 7.569, 10.33], [8.374, 1.284, 10.315], [10.405, 8.597, 1.509], [9.383, 10.353, 3.708], [2.037, 10.0, 0.509], [7.466, 8.14, 0.048], [0.783, 4.486, 8.017], [0.738, 10.067, 2.705], [7.329, 10.624, 1.956], [2.759, 7.858, 2.064], [1.576, 3.304, 5.806], [0.585, 2.264, 9.304], [1.158, 3.982, 0.875], [4.821, 10.892, 7.946], [5.486, 8.904, 5.559], [1.051, 6.866, 0.377], [9.465, 0.646, 6.005], [8.536, 4.011, 0.903], [3.432, 5.731, 0.624], [9.475, 7.491, 4.05], [0.06, 11.156, 10.4], [5.841, 2.227, 3.798], [2.576, 2.861, 3.1], [4.383, 10.378, 10.492], [3.486, 0.852, 5.643], [8.425, 1.637, 3.038], [3.653, 6.86, 4.616], [1.091, 0.507, 4.556], [1.074, 1.313, 1.465], [7.07, 3.483, 9.294], [4.372, 4.383, 5.192], [0.12, 5.513, 5.627], [10.432, 3.914, 2.774], [0.551, 8.11, 4.477]], "Si": [[7.98, 6.864, 3.769], [6.207, 7.603, 6.2], [4.927, 5.188, 1.003], [8.776, 1.965, 6.705], [5.693, 4.406, 9.395], [7.245, 1.856, 9.33], [2.601, 1.632, 1.891], [1.936, 10.671, 3.63], [8.674, 0.122, 2.42], [4.511, 0.383, 9.371], [3.943, 5.821, 5.84], [10.861, 3.409, 8.54], [8.65, 10.719, 5.176], [2.96, 9.58, 10.462], [9.237, 4.801, 2.096], [1.231, 4.733, 6.468], [10.68, 7.305, 0.557], [8.685, 8.556, 7.271], [7.33, 1.828, 4.246], [6.49, 7.86, 1.268], [2.616, 7.15, 0.613]], "Ti": [[1.873, 1.454, 5.923], [4.389, 3.365, 3.738], [1.089, 4.166, 2.583], [2.236, 7.464, 3.708]]}}, "structure_relaxed_by_dft": {"cubic_cell_side_angstrom": 11.155, "positions_angstrom": {"Al": [[10.555, 7.055, 5.423], [10.571, 8.878, 3.238], [0.562, 10.784, 0.953], [1.332, 0.419, 9.114]], "La": [[8.277, 5.806, 10.215], [8.862, 9.897, 10.564], [10.205, 2.381, 0.225], [3.386, 9.912, 6.781], [2.8, 3.405, 10.175], [5.332, 10.013, 3.334]], "O": [[6.079, 6.246, 1.112], [5.032, 6.543, 6.719], [7.25, 7.884, 2.743], [9.885, 0.143, 1.354], [2.827, 9.43, 4.308], [9.875, 6.074, 1.318], [3.616, 2.139, 0.817], [4.789, 4.447, 2.496], [8.186, 5.357, 3.214], [7.066, 6.754, 5.096], [9.853, 7.525, 6.924], [9.942, 4.086, 9.637], [7.211, 7.827, 7.455], [3.109, 0.273, 2.762], [2.515, 5.711, 6.511], [8.935, 9.633, 8.392], [5.203, 4.122, 10.998], [9.98, 2.866, 7.262], [4.355, 3.986, 8.595], [2.232, 9.893, 9.016], [3.251, 7.953, 10.556], [5.182, 8.738, 1.585], [3.042, 1.192, 9.405], [1.562, 5.746, 3.201], [7.687, 1.523, 7.794], [1.378, 0.505, 7.318], [7.956, 2.69, 5.449], [5.767, 1.364, 9.757], [6.238, 5.905, 9.334], [8.422, 9.308, 5.825], [7.211, 0.234, 4.751], [9.942, 7.55, 10.291], [8.369, 1.306, 10.306], [10.384, 8.579, 1.49], [9.387, 10.34, 3.707], [2.059, 9.994, 0.508], [7.453, 8.118, 0.061], [0.83, 4.458, 7.972], [0.746, 10.026, 2.688], [7.346, 10.594, 1.942], [2.702, 7.854, 2.066], [1.567, 3.326, 5.706], [0.584, 2.259, 9.301], [1.172, 3.97, 0.896], [4.84, 10.941, 7.931], [5.468, 8.898, 5.571], [1.039, 6.84, 0.353], [9.458, 0.645, 6.015], [8.499, 4.0, 0.89], [3.419, 5.715, 0.664], [9.449, 7.493, 4.039], [0.079, 11.133, 10.383], [5.83, 2.19, 3.772], [2.579, 2.818, 3.117], [4.398, 10.358, 10.457], [3.484, 0.917, 5.588], [8.43, 1.633, 3.031], [3.738, 6.789, 4.5], [1.08, 0.464, 4.559], [1.091, 1.306, 1.465], [7.053, 3.525, 9.285], [4.385, 4.327, 5.225], [0.038, 5.482, 5.616], [10.399, 3.882, 2.75], [0.553, 8.077, 4.47]], "Si": [[7.951, 6.862, 3.769], [6.189, 7.591, 6.205], [4.912, 5.157, 1.037], [8.767, 1.974, 6.697], [5.658, 4.431, 9.391], [7.234, 1.895, 9.329], [2.621, 1.606, 1.898], [1.936, 10.616, 3.63], [8.685, 0.119, 2.419], [4.516, 0.415, 9.371], [3.952, 5.805, 5.787], [10.864, 3.414, 8.523], [8.65, 10.702, 5.175], [2.975, 9.559, 10.442], [9.206, 4.788, 2.085], [1.207, 4.735, 6.405], [10.652, 7.284, 0.537], [8.666, 8.558, 7.272], [7.327, 1.826, 4.234], [6.462, 7.842, 1.273], [2.599, 7.128, 0.616]], "Ti": [[1.856, 1.474, 5.882], [4.368, 3.31, 3.771], [1.083, 4.117, 2.611], [2.242, 7.414, 3.712]]}}, "run_times": ["melt and quench on the learned potential PET-MAD-S 1.6 (with VASP's single points, to correct its pressure), 6 runs (97 to 102 atoms): 5,523 to 6,739 s each on 4 vCPUs (AMD EPYC).", "r²SCAN+rVV10 relaxation in VASP, 6 runs (97 to 102 atoms): 638 to 3,144 s each on 16 vCPUs (AMD EPYC).", "r²SCAN response to a field in VASP, 4 runs (97 to 102 atoms): 1,736 to 3,341 s each on 16 vCPUs (AMD EPYC).", "r²SCAN response to a field in VASP (again, by damped steps, as the Born charges had missed their sum rule), 3 runs (97 to 102 atoms): 2,572 to 3,184 s each on 16 vCPUs (AMD EPYC).", "r²SCAN+rVV10 force constants in VASP, 4 runs (97 to 102 atoms): 763 to 1,411 s each on 16 vCPUs (AMD EPYC).", "r²SCAN+rVV10 elastic constants in VASP, 5 runs (97 to 102 atoms): 1,125 to 2,462 s each on 16 vCPUs (AMD EPYC, Intel Xeon).", "HSE06 levels in VASP, 4 runs (97 to 102 atoms): 212 to 270 s each on 16 vCPUs (AMD EPYC, Intel Xeon).", "r²SCAN optical spectrum in VASP, 4 runs (97 to 102 atoms): 790 to 1,315 s each on 16 vCPUs (AMD EPYC, Intel Xeon).", "r²SCAN+rVV10 elastic constants in VASP, with no result: 1,705 s on 16 vCPUs (AMD EPYC)."]}